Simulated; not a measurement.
{"material": "amorphous Ge₁₉Se₄₇S₂₂Te₁₂", "nominal_atomic_percent": {"Ge": 19.0, "S": 22.0, "Se": 47.0, "Te": 12.0}, "how_its_cells_were_made": "A learned potential (a NEP) cooled 6 melts of about 100 atoms (starting temperature 1200 K) at 0.7 K/ps, under 0.3 GPa, and another, PET-MAD, annealed them. VASP, in r²SCAN+rVV10 without spin, then relaxed each glass's atoms and volume at 0 K. The melts were cooled under a load, which was chosen to bring six trial glasses near their measured densities. So fast a quench leaves more disorder than a real glass has, and the composition may really crystallise or unmix.", "cell": "Number 2 of 6. One cell's values scatter about the glass's.", "atoms_in_the_cell": {"Ge": 19, "S": 22, "Se": 47, "Te": 12}, "structure": {"method": "A learned potential's quench, last relaxed in r²SCAN+rVV10 by our DFT code.", "cubic_cell_side_angstrom": 14.594, "positions_angstrom": {"Ge": [[2.54, 11.89, 9.31], [14.28, 9.25, 4.36], [0.44, 11.47, 1.7], [6.42, 5.43, 2.26], [9.31, 9.63, 7.49], [5.41, 8.08, 0.52], [4.69, 0.2, 9.86], [13.45, 13.51, 13.88], [13.8, 14.45, 2.86], [2.72, 14.11, 3.2], [7.7, 12.41, 0.69], [11.52, 7.88, 12.84], [6.2, 13.64, 3.23], [11.26, 4.78, 11.45], [9.82, 2.26, 6.84], [6.95, 3.55, 5.05], [12.81, 2.45, 5.01], [5.14, 2.23, 2.46], [11.49, 7.87, 5.68]], "S": [[5.63, 12.35, 1.48], [11.33, 8.69, 7.75], [8.68, 9.46, 5.34], [11.13, 0.43, 6.92], [12.71, 6.02, 12.61], [4.83, 3.12, 4.47], [9.4, 11.85, 7.91], [12.37, 6.75, 1.53], [0.22, 3.56, 13.13], [12.08, 9.45, 4.21], [4.3, 13.04, 8.5], [9.35, 7.43, 12.52], [7.82, 12.52, 4.26], [6.97, 0.95, 2.35], [5.46, 3.83, 0.98], [12.01, 1.03, 3.45], [8.11, 4.46, 3.37], [13.19, 12.31, 2.66], [6.36, 0.87, 8.48], [2.49, 12.06, 2.36], [3.41, 8.27, 11.33], [4.83, 6.56, 3.43]], "Se": [[13.04, 6.07, 5.57], [12.34, 3.92, 9.52], [3.82, 6.43, 14.44], [7.43, 6.81, 0.67], [0.87, 13.3, 8.37], [9.26, 7.34, 5.03], [0.25, 11.58, 13.94], [10.35, 2.9, 12.59], [14.51, 6.13, 1.33], [2.39, 2.87, 13.2], [9.14, 2.99, 9.03], [11.3, 12.53, 14.17], [13.18, 1.34, 7.07], [3.15, 1.24, 1.63], [8.32, 0.81, 9.52], [0.48, 7.31, 5.42], [7.99, 1.47, 5.58], [2.66, 1.49, 9.65], [0.85, 14.54, 4.59], [0.69, 9.19, 2.21], [0.17, 3.59, 4.29], [14.5, 0.55, 0.71], [12.06, 8.63, 0.44], [5.28, 14.35, 12.1], [7.99, 10.46, 13.92], [0.36, 11.12, 5.61], [2.87, 11.37, 11.6], [8.42, 3.82, 13.6], [3.14, 3.35, 11.06], [10.91, 3.87, 5.43], [5.15, 8.68, 2.84], [14.33, 3.86, 0.65], [8.23, 14.51, 14.19], [6.69, 5.11, 6.81], [12.09, 9.58, 11.28], [9.24, 12.62, 2.56], [2.67, 9.72, 8.3], [9.84, 13.66, 12.71], [4.46, 13.89, 4.79], [2.57, 4.83, 7.24], [4.15, 6.48, 10.23], [9.66, 6.33, 10.62], [13.75, 0.13, 11.87], [14.46, 7.35, 8.9], [7.81, 8.45, 8.89], [5.79, 9.78, 13.46], [6.4, 6.1, 10.8]], "Te": [[13.24, 12.11, 8.63], [12.05, 14.1, 10.11], [2.78, 10.5, 5.89], [6.52, 3.74, 11.94], [14.51, 8.96, 10.88], [1.95, 7.59, 13.17], [0.05, 4.96, 9.7], [2.94, 13.6, 12.8], [6.16, 10.4, 9.09], [4.79, 3.77, 7.9], [8.22, 11.94, 10.03], [1.65, 2.66, 6.17]]}}, "density": {"method": "The volume that VASP's r²SCAN+rVV10 gave after the learned potential's quench.", "known_error": "It was about 4% under the measured density in 32 chalcogenide glasses and films.", "g_per_cm3": 3.91}, "thermal_conductivity": {"method": "Calculated by the harmonic theory of Allen and Feldman, in r²SCAN+rVV10 without spin, by our plane-wave PAW DFT code. That relaxed the cell's atoms again at its volume, to 0.003 eV/Å, and found its force constants by perturbation theory, at 300 eV and Γ. They were interpolated to 4×4×4 wavevectors, with the long-ranged forces of the Born charges. A mode's diffusivity sums its couplings to the others by the heat flux, and we gave that sum's delta function a Gaussian's standard deviation of 0.42 meV, which is four spacings of the lower half of the modes. The modes have Bose–Einstein statistics, and the structure is frozen at every temperature. Anharmonicity, the long free paths of sound waves, any electrons' heat and a film's interfaces are left out.", "known_error": "It usually reads low, and it failed its check on changes. For about 35 chalcogenide glasses and films at room temperature, it gave a median of about 0.75 of the measured value, and 0.6 to 1.15 for eight in ten. Most bulk selenides read about 0.7, as did Ge₂Sb₂Te₅, the best-measured film, while one laboratory's films and two Te-rich glasses mostly read high. It followed the changes among bulk Ge–Ga–Se glasses, but among like tellurides it did worse than assuming none. Other temperatures are unchecked, and many such glasses soften or crystallise below 600 K.", "at_300_k_w_per_m_k": 0.115, "along_x_y_and_z_at_300_k_w_per_m_k": [0.129, 0.113, 0.103], "by_temperature_w_per_m_k": {"100 K": 0.105, "150 K": 0.111, "200 K": 0.113, "250 K": 0.114, "300 K": 0.115, "400 K": 0.116, "500 K": 0.116, "600 K": 0.117}}, "dielectric_response": {"method": "Perturbation theory in r²SCAN+rVV10 by our DFT code, on one shifted k-point, with the ions' part from the harmonic modes at Γ. One soft mode can dominate that part in a cell.", "known_error": "These weren't checked against measurements, and defect levels in a quenched cell's gap can inflate them. In 99 chalcogenide cells the electronic constant was a median 6% above that of a method in VASP, and the static one 9%.", "electronic_dielectric_constant": 6.41, "static_dielectric_constant": 8.32, "mean_born_charges_e": {"Ge": 2.5, "S": -1.2, "Se": -0.62, "Te": 0.67}}, "run_times": ["r²SCAN+rVV10 relaxation, perturbation theory with a field and Allen–Feldman sums in our DFT code (100 atoms): 949 s on 16 vCPUs (AMD EPYC)."]}